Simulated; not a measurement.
{"formula": "Cu6Au3Zn", "space_group": "P2_1/m", "property": "relaxed structure and formation energy", "method": {"name": "r²SCAN", "program": "dft", "known_error": "On alloys and other crystals with few anions or none in our tests, it missed measured formation enthalpies by 0.05 eV per atom and volumes by 1.5% on average. Its competing phases and elements may have used any of our builds. Put on one zero, their energies agreed within 0.13 meV per atom in nine of ten, but about one magnetic run in fifty ended in another state."}, "notes": ["DFT took every step of the relaxation. No distortion of lower symmetry was looked for, except any that an order of spins or orbitals brings, so the crystal may be unstable against one.", "The values with spin–orbit coupling rest on a further run, with no atom moved. All the others leave it out.", "The hull is built from a list of measured and predicted phases of these elements, in the same method. Most of those were relaxed by a learned potential and then loosely by DFT, which in a few left the potential's cell as it was.", "In our tests the cohesive energies of 22 transition metals missed by 0.4 eV per atom on average, and a compound carries its elements' errors in proportion.", "The states at the Fermi level are averaged over about 0.1 eV.", "A label such as Cu1 counts that element's sites, in the structure's order.", "The formation energy is relative to fcc Cu, fcc Au and hcp Zn.", "Our list of phases has no other structure of this formula, so none was compared."], "caution": "Some of these results are doubtful; see the notes after them.", "structure": {"cell": {"a": 7.13, "b": 4.357, "c": 9.496, "beta": 113.24}, "sites": [["Cu", "2e", 0.0517, 0.25, 0.3648], ["Cu", "2e", 0.1647, 0.25, 0.6726], ["Cu", "2e", 0.2488, 0.25, 0.961], ["Cu", "2e", 0.4607, 0.25, 0.573], ["Cu", "2e", 0.6797, 0.25, 0.1775], ["Cu", "2e", 0.8832, 0.25, 0.7772], ["Au", "2e", 0.3505, 0.25, 0.2726], ["Au", "2e", 0.5582, 0.25, 0.8785], ["Au", "2e", 0.7721, 0.25, 0.4775], ["Zn", "2e", 0.9608, 0.25, 0.0705]], "relaxed_in": "r²SCAN", "before_relaxation": {"source": "a calculated one from the Alexandria database", "space_group": "P2_1/m", "cell": {"a": 7.596, "b": 4.213, "c": 9.023, "beta": 102.98}, "sites": [["Cu", "2e", 0.0396, 0.25, 0.3857], ["Cu", "2e", 0.1492, 0.25, 0.6837], ["Cu", "2e", 0.2299, 0.25, 0.9737], ["Cu", "2e", 0.4459, 0.25, 0.5981], ["Cu", "2e", 0.6709, 0.25, 0.2058], ["Cu", "2e", 0.8779, 0.25, 0.8068], ["Au", "2e", 0.3444, 0.25, 0.2874], ["Au", "2e", 0.5565, 0.25, 0.9029], ["Au", "2e", 0.7578, 0.25, 0.5045], ["Zn", "2e", 0.9528, 0.25, 0.0977]]}}, "values": {"formation_energy_eV_per_atom": -0.056, "energy_above_hull_meV_per_atom": 24, "cohesive_energy_eV_per_atom": 3.57, "band_gap_eV": 0.0, "states_at_fermi_level_per_eV_per_atom": 0.28, "unenhanced_sommerfeld_coefficient_mJ_per_K2_per_mol_of_atoms": 0.65, "density_g_per_cm3": 12.71, "volume_Å3_per_atom": 13.55, "magnetic_order": "none", "formation_energy_with_spin_orbit_eV_per_atom": -0.066, "band_gap_with_spin_orbit_eV": 0.0, "states_at_fermi_level_with_spin_orbit_per_eV_per_atom": 0.28, "dimensions_of_bonding": 3, "is_polar": false, "nearest_neighbours_Å": {"Cu–Cu": 2.5, "Cu–Zn": 2.58, "Cu–Au": 2.6}, "neighbours": {"Cu1": "7 Cu at 2.54 to 2.80 Å, 4 Au (1 at 2.60, 1 at 2.61 and 2 at 2.66 Å) and 1 Zn at 2.61 Å [anticuboctahedron]", "Cu2": "8 Cu at 2.56 to 2.71 Å and 4 Au (1 at 2.68, 1 at 2.71 and 2 at 2.74 Å) [anticuboctahedron]", "Cu3 and Cu6": "5 Cu at 2.50 to 2.95 Å, 3 Zn at 2.59 to 2.64 Å and 4 Au at 2.62 to 2.84 Å [anticuboctahedron]", "Cu4": "5 Cu at 2.63 to 2.87 Å and 7 Au at 2.64 to 2.71 Å [anticuboctahedron]", "Cu5": "6 Cu at 2.54 to 2.95 Å, 1 Zn at 2.58 Å and 5 Au at 2.62 to 2.83 Å [anticuboctahedron]", "Au1": "8 Cu at 2.60 to 2.83 Å, 1 Zn at 2.68 Å and 3 Au (2 at 2.82 and 1 at 2.87 Å) [anticuboctahedron]", "Au2": "9 Cu at 2.62 to 2.84 Å, 1 Zn at 2.73 Å and 2 Au at 2.82 Å [anticuboctahedron]", "Au3": "11 Cu at 2.61 to 2.74 Å and 1 Au at 2.87 Å [anticuboctahedron]", "Zn": "8 Cu at 2.58 to 2.64 Å, 2 Au at 2.68 and 2.73 Å and 2 Zn at 2.73 Å [anticuboctahedron]"}, "lowest_mixture_of_other_formulas": [{"formula": "Cu3Au", "space_group": "Pm-3m", "share_of_atoms": 0.6, "formation_energy_eV_per_atom": -0.041, "structure_is_from": "the Materials Project"}, {"formula": "Cu2AuZn", "space_group": "P4/mmm", "share_of_atoms": 0.2, "formation_energy_eV_per_atom": -0.124, "structure_is_from": "Alexandria"}, {"formula": "CuAu2Zn", "space_group": "Fm-3m", "share_of_atoms": 0.2, "formation_energy_eV_per_atom": -0.153, "structure_is_from": "the Materials Project"}], "energy_above_that_mixture_meV_per_atom": 24}, "notes_on_the_results": {"notes": ["Started from a learned potential's guess instead, DFT relaxes the crystal into another form, which isn't clearly lower.", "No lower state came from starting with parallel spins."]}, "run_times": {"relaxation_and_ground_state": ["The learned potential PET-MAD, first guess at the structure, which DFT may not use (20 atoms): 20 s on 4 vCPUs (AMD EPYC).", "r²SCAN single point, 2 runs (20 atoms, 36 k-points, spin-polarised): 65 to 66 s each on 4 vCPUs (Intel Xeon).", "r²SCAN single point, 8 runs (20 atoms): from 12 s (120 k-points, light settings) to 52 s (324 k-points) on 16 vCPUs (Intel Xeon), summing to 4.0 min.", "r²SCAN relaxation, 6 runs (20 atoms): from 14 s (60 k-points, 4 steps) to 61 s (336 k-points, 6 steps) on 16 vCPUs (Intel Xeon), summing to 3.8 min.", "r²SCAN single point with band energies (20 atoms, 180 k-points, bands at 252 k-points): 58 s on 16 vCPUs (Intel Xeon).", "r²SCAN single point with density of states (20 atoms, 72 k-points, 576-point k-mesh for the density of states): 37 s on 16 vCPUs (Intel Xeon).", "r²SCAN+SOC single point with density of states (20 atoms, 72 k-points, 576-point k-mesh for the density of states): 4.8 min on 16 vCPUs (Intel Xeon).", "Together these used 3.9 vCPU-hours."]}}